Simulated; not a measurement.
{"material": "Y(0001) on N-ended Ta₂N(0001) (ε-Fe₂N structure)", "family": "metal films on ceramics with which they would react", "design": {"metal": "Y(0001)", "substrate": "Ta2N(0001):N"}, "interface": "Y(0001) on N-ended Ta₂N(0001) (ε-Fe₂N structure)", "metal_structure": "hcp", "model": "A clean film on a clean face, at 0 K. It is strained to a common cell with at least six of its atoms to a layer, and never to a smaller one or a multiple of that, even where the two lattices match, so it usually meets the face at many different sites. The work of adhesion is the work to part them, or twice the metal's surface energy if that is less. The contact angle follows from it by the Young–Dupré equation.", "method": "r²SCAN+rVV10 with PAW at 450 eV, in the DFT code. The learned potential PET-MAD searched for the face's reconstruction and the film's placing, and DFT relaxed the lowest that it found, with the ceramic's lower half held and the film's outer layers rigid. There is no dipole correction. Each material's crystal and surface energy, and an insulator's band edges, were calculated once beforehand, and aren't among this design's timed runs.", "check_against_measurements": {"summary": "This method failed its check. On 45 pairs that would react, changes in the work of adhesion were 1.3 J/m² from those of liquid drops, mostly read at second hand, where 0.45 was allowed and predicting none gives 0.94. Under half of the large changes had the right sign. The drops' works were divided by 0.78, for temperature. A real drop lies on the products of its reaction, while this film lies on the unreacted crystal. The angle was not scored, and the height and any barrier are unchecked.", "properties": {}}, "known_limit": "The work to part is the strained film's, while the metal's surface energy is the unstrained one. The contact angle, the cap on the work of adhesion and any interface energy therefore mix the two, and may be biased where the strain changes the film's area by over 5%, as it does in this cell. The size of that bias wasn't calculated.", "warnings": ["This face's ending names its highest atoms, or an ionic crystal's highest cation, which needn't make up its whole outer plane."], "work_of_adhesion_J_per_m2": 2.42, "work_to_part_J_per_m2": 3.58, "work_to_part_before_sides_relax_J_per_m2": 5.09, "work_to_part_by_PET_MAD_J_per_m2": 3.53, "given_back_as_sides_relax_J_per_m2": {"film": 0.37, "ceramic": 1.14}, "contact_angle_degrees": 0, "metal_surface_energy_J_per_m2": 1.21, "ceramic_surface_energy_mean_of_both_faces_J_per_m2": 3.24, "first_layer_above_highest_ceramic_atom_angstrom": 1.4, "first_layer_to_nearest_ceramic_atom": {"Y–Ta": {"least_angstrom": 2.94, "mean_angstrom": 3.08, "film_atoms": 9, "film_atoms_near_the_least": 9, "near_means_within_angstrom": 0.35}, "Y–N": {"least_angstrom": 2.18, "mean_angstrom": 2.28, "film_atoms": 9, "film_atoms_near_the_least": 9, "near_means_within_angstrom": 0.35}}, "in_the_top_angstrom_of_a_cell_of_the_bare_face": "2 N and 3 Ta", "area_angstrom2": 96.5, "film_principal_strains": [-0.0402, -0.0402], "angle_as_laid_between_film_shortest_in_plane_bond_and_face_shortest_repeat_degrees": 0.0, "k_mesh": [3, 3, 1], "crystals": ["Ta₂N is indexed in P-31m, with a = 5.279 Å, c = 4.921 Å, as DFT relaxed it. It started from the Materials Project's entry mp-1079438, which PET-MAD relaxed first."], "structure_relaxed_by_PET_MAD": {"cell_angstrom": [[10.558, 0.0, 0.0], [-5.279, 9.143, 0.0], [0.0, 0.0, 30.005]], "elements": ["Ta", "Ta", "Ta", "Ta", "Ta", "Ta", "Ta", "Ta", "Ta", "Ta", "Ta", "Ta", "N", "N", "N", "N", "Ta", "Ta", "Ta", "Ta", "Ta", "Ta", "Ta", "Ta", "Ta", "Ta", "Ta", "Ta", "N", "N", "N", "N", "N", "N", "N", "N", "Ta", "Ta", "Ta", "Ta", "Ta", "Ta", "Ta", "Ta", "Ta", "Ta", "Ta", "Ta", "N", "N", "N", "N", "Ta", "Ta", "Ta", "Ta", "Ta", "Ta", "Ta", "Ta", "Ta", "Ta", "Ta", "Ta", "N", "N", "N", "N", "N", "N", "N", "N", "Y", "Y", "Y", "Y", "Y", "Y", "Y", "Y", "Y", "Y", "Y", "Y", "Y", "Y", "Y", "Y", "Y", "Y", "Y", "Y", "Y", "Y", "Y", "Y", "Y", "Y", "Y", "Y", "Y", "Y", "Y", "Y", "Y", "Y", "Y", "Y"], "positions_angstrom": [[1.722, 2.978, 5.5], [-0.917, 7.549, 5.5], [7.001, 2.978, 5.5], [4.362, 7.549, 5.5], [4.36, 1.595, 5.501], [1.721, 6.167, 5.501], [-0.918, 1.595, 5.501], [-3.558, 6.167, 5.501], [-3.436, 9.143, 5.504], [-0.796, 4.571, 5.504], [1.843, 9.143, 5.504], [4.483, 4.571, 5.504], [5.28, 0.0, 6.625], [2.64, 4.572, 6.625], [0.001, 0.0, 6.625], [-2.639, 4.572, 6.625], [0.874, 1.514, 7.87], [-1.766, 6.085, 7.87], [6.152, 1.514, 7.87], [3.513, 6.085, 7.87], [3.513, 3.058, 7.87], [0.874, 7.63, 7.87], [8.792, 3.058, 7.87], [6.152, 7.63, 7.87], [3.531, 0.0, 7.868], [0.892, 4.572, 7.868], [8.81, 0.0, 7.868], [6.171, 4.572, 7.868], [2.639, 1.524, 9.115], [-0.0, 6.096, 9.115], [7.918, 1.524, 9.115], [5.279, 6.096, 9.115], [0.0, 3.048, 9.115], [-2.64, 7.62, 9.115], [5.279, 3.048, 9.115], [2.64, 7.62, 9.115], [1.738, 3.054, 10.411], [-0.877, 7.611, 10.367], [7.062, 3.037, 10.377], [4.376, 7.614, 10.347], [4.371, 1.528, 10.356], [1.743, 6.083, 10.398], [-0.869, 1.529, 10.366], [-3.494, 6.101, 10.37], [1.756, 0.006, 10.352], [-0.873, 4.576, 10.377], [7.032, -0.012, 10.359], [4.413, 4.575, 10.386], [5.27, 0.008, 11.548], [2.626, 4.572, 11.597], [-0.006, -0.001, 11.549], [-2.598, 4.564, 11.582], [0.888, 1.476, 12.862], [-1.72, 6.027, 12.929], [6.193, 1.61, 12.678], [3.48, 6.156, 12.801], [3.516, 3.009, 12.812], [0.807, 7.628, 12.861], [-1.655, 3.073, 12.901], [-4.386, 7.535, 12.666], [3.49, -0.063, 12.789], [0.974, 4.567, 13.031], [8.749, 0.038, 12.742], [6.124, 4.586, 12.711], [2.776, 1.419, 13.964], [0.045, 6.184, 14.259], [7.781, 1.601, 13.952], [5.291, 6.055, 13.964], [0.088, 2.859, 14.244], [-2.801, 7.561, 13.961], [5.319, 3.117, 14.018], [2.657, 7.745, 13.888], [3.832, 16.628, 15.671], [7.066, 11.19, 15.777], [0.472, 16.731, 15.573], [4.914, 13.631, 15.776], [3.876, 10.425, 15.606], [7.095, 16.189, 15.748], [1.82, 13.094, 15.484], [10.367, 10.422, 15.38], [9.313, 13.746, 15.401], [8.91, 9.519, 18.705], [7.166, 12.697, 18.788], [5.493, 9.511, 18.713], [5.41, 15.609, 18.897], [3.631, 12.468, 18.784], [12.422, 9.487, 18.627], [1.954, 15.498, 18.615], [10.65, 12.495, 18.632], [9.043, 15.636, 18.703], [3.666, 16.61, 21.663], [7.186, 10.514, 21.663], [0.147, 16.61, 21.663], [5.426, 13.562, 21.663], [3.666, 10.514, 21.663], [7.186, 16.61, 21.663], [1.907, 13.562, 21.663], [10.705, 10.514, 21.663], [8.945, 13.562, 21.663], [8.945, 9.498, 24.505], [7.186, 12.546, 24.505], [5.426, 9.498, 24.505], [5.426, 15.594, 24.505], [3.666, 12.546, 24.505], [12.464, 9.498, 24.505], [1.907, 15.594, 24.505], [10.705, 12.546, 24.505], [8.945, 15.594, 24.505]]}, "structure_relaxed_by_DFT": {"cell_angstrom": [[10.558, 0.0, 0.0], [-5.279, 9.143, 0.0], [0.0, 0.0, 30.005]], "elements": ["Ta", "Ta", "Ta", "Ta", "Ta", "Ta", "Ta", "Ta", "Ta", "Ta", "Ta", "Ta", "N", "N", "N", "N", "Ta", "Ta", "Ta", "Ta", "Ta", "Ta", "Ta", "Ta", "Ta", "Ta", "Ta", "Ta", "N", "N", "N", "N", "N", "N", "N", "N", "Ta", "Ta", "Ta", "Ta", "Ta", "Ta", "Ta", "Ta", "Ta", "Ta", "Ta", "Ta", "N", "N", "N", "N", "Ta", "Ta", "Ta", "Ta", "Ta", "Ta", "Ta", "Ta", "Ta", "Ta", "Ta", "Ta", "N", "N", "N", "N", "N", "N", "N", "N", "Y", "Y", "Y", "Y", "Y", "Y", "Y", "Y", "Y", "Y", "Y", "Y", "Y", "Y", "Y", "Y", "Y", "Y", "Y", "Y", "Y", "Y", "Y", "Y", "Y", "Y", "Y", "Y", "Y", "Y", "Y", "Y", "Y", "Y", "Y", "Y"], "positions_angstrom": [[1.722, 2.978, 5.5], [-0.917, 7.549, 5.5], [7.001, 2.978, 5.5], [4.362, 7.549, 5.5], [4.36, 1.595, 5.501], [1.721, 6.167, 5.501], [-0.918, 1.595, 5.501], [-3.558, 6.167, 5.501], [-3.436, 9.143, 5.504], [-0.796, 4.571, 5.504], [1.843, 9.143, 5.504], [4.483, 4.571, 5.504], [5.28, 0.0, 6.625], [2.64, 4.572, 6.625], [0.001, 0.0, 6.625], [-2.639, 4.572, 6.625], [0.874, 1.514, 7.87], [-1.766, 6.085, 7.87], [6.152, 1.514, 7.87], [3.513, 6.085, 7.87], [3.513, 3.058, 7.87], [0.874, 7.63, 7.87], [8.792, 3.058, 7.87], [6.152, 7.63, 7.87], [3.531, 0.0, 7.868], [0.892, 4.572, 7.868], [8.81, 0.0, 7.868], [6.171, 4.572, 7.868], [2.639, 1.524, 9.115], [-0.0, 6.096, 9.115], [7.918, 1.524, 9.115], [5.279, 6.096, 9.115], [0.0, 3.048, 9.115], [-2.64, 7.62, 9.115], [5.279, 3.048, 9.115], [2.64, 7.62, 9.115], [1.743, 3.047, 10.402], [-0.891, 7.61, 10.363], [7.063, 3.056, 10.364], [4.384, 7.617, 10.345], [4.383, 1.526, 10.352], [1.746, 6.096, 10.392], [-0.887, 1.537, 10.364], [-3.491, 6.094, 10.352], [1.754, 0.012, 10.344], [-0.855, 4.578, 10.39], [7.026, -0.007, 10.352], [4.399, 4.57, 10.377], [5.263, 0.006, 11.542], [2.643, 4.567, 11.594], [-0.015, 0.005, 11.53], [-2.608, 4.567, 11.576], [0.889, 1.494, 12.827], [-1.723, 6.046, 12.891], [6.196, 1.629, 12.658], [3.499, 6.168, 12.766], [3.536, 2.984, 12.8], [0.814, 7.607, 12.821], [-1.65, 3.071, 12.87], [-4.394, 7.536, 12.639], [3.471, -0.061, 12.749], [0.948, 4.562, 12.966], [8.728, 0.04, 12.726], [6.083, 4.596, 12.692], [2.746, 1.408, 13.931], [0.064, 6.173, 14.18], [7.774, 1.604, 13.945], [5.291, 6.093, 13.942], [0.096, 2.899, 14.176], [-2.798, 7.579, 13.939], [5.326, 3.129, 14.008], [2.644, 7.725, 13.834], [3.922, 16.636, 15.633], [7.104, 11.306, 15.758], [0.589, 16.78, 15.559], [4.9, 13.661, 15.75], [3.946, 10.51, 15.577], [7.136, 16.17, 15.738], [1.839, 13.065, 15.473], [10.335, 10.431, 15.358], [9.385, 13.771, 15.389], [8.892, 9.529, 18.642], [7.193, 12.763, 18.743], [5.52, 9.517, 18.64], [5.426, 15.641, 18.811], [3.673, 12.423, 18.725], [12.422, 9.483, 18.55], [2.001, 15.452, 18.557], [10.644, 12.483, 18.585], [9.098, 15.673, 18.64], [3.679, 16.614, 21.564], [7.198, 10.519, 21.564], [0.16, 16.614, 21.564], [5.439, 13.566, 21.564], [3.679, 10.519, 21.564], [7.198, 16.614, 21.564], [1.919, 13.566, 21.564], [10.718, 10.519, 21.564], [8.958, 13.566, 21.564], [8.958, 9.503, 24.406], [7.198, 12.55, 24.406], [5.439, 9.503, 24.406], [5.439, 15.598, 24.406], [3.679, 12.55, 24.406], [12.477, 9.503, 24.406], [1.919, 15.598, 24.406], [10.718, 12.55, 24.406], [8.958, 15.598, 24.406]]}, "work_of_adhesion_is_capped": "The calculated work to part is larger than the metal's own work of cohesion, so the work of adhesion is the latter. The work to part is the interface's, and a margin of under about 0.1 J/m² doesn't settle which would break first.", "notes_on_the_results": {"warnings": ["The ceramic's top, from which the height is taken, is at its highest N, and 0.45 Å above the bare face's. Of the atoms in its outer 1 Å, 8 of 8 N have risen by 0.11 to 0.45 Å, 1 of 12 Ta has risen by 0.17 Å and 3 of 12 Ta have sunk by 0.11 to 0.16 Å. The rest have kept their heights within 0.1 Å.", "By PET-MAD's energies of known phases, these two would react, by 0.22 eV an atom. This is their contact before any new phase has grown."]}, "run_times": ["search of a film's placings with PET-MAD (108 atoms): 81 s on 16 vCPUs (AMD EPYC).", "r²SCAN+rVV10 relaxation of a slab, 5 runs (36 to 108 atoms): 71 to 1,006 s each on 16 vCPUs (AMD EPYC, Intel Xeon)."]}